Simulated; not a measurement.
{"formula": "Ca4Bi2O", "space_group": "I4/mmm", "property": "point defect", "of": {"defect": "Ca vacancy", "site": ["Ca", "4c", 0, 0.5, 0]}, "method": {"name": "r²SCAN+rVV10 supercell at one k-point, searched from several starting structures in PBEsol, corrected for its size, and set against HSE06's band edges", "program": "VASP 6.6.1, with our DFT code for the band edges and the permittivity, and pydefect 0.10.1 for the correction", "known_error": "This sort of defect wasn't checked systematically, but donors' levels deeper than 0.1 eV were 0.4 eV from measured ones on average, and anion vacancies' 0.6 eV; formation energies were 0.5 eV off for Schottky and Frenkel pairs, nearly all in halides, and a like calculation of neutral oxygen vacancies was 0.8 eV off."}, "notes": ["Charges from +2 to −2 were calculated, in a supercell of 49 atoms whose images lie 10.5 Å apart. There, at one mean-value k-point, away from Γ, VASP relaxed 21 defect structures with PBEsol, and then, with r²SCAN+rVV10, the best at each charge that the defect held. A relaxation stops, often at its first step in the second functional, once it is predicted to gain under 4 meV more in the first or 8 meV in the second, and that gain is counted. One that runs out of steps may have up to 50 meV left. The size correction (after Kumagai and Oba) uses a static permittivity of 18 to 44 by axis. Of two sites it is on the one that is lowest at a charge of −2, by 0.33 eV in PBEsol. Its other charges were started only there, and on another site its levels may differ.", "At a charge of 0 or above, the vacancy's holes can bond the anions around it in many ways. So further starting structures brought those anions together, or moved one towards the empty site. The most promising new structures, if any, were also relaxed in r²SCAN+rVV10, and count where it finds them clearly lower. A still lower one isn't ruled out.", "The remaining notes are on the crystal's structure and ground state.", "Without spin–orbit coupling, the gap in r²SCAN+rVV10 of a compound of Pb, Bi or Po can be far wider than the real one, as it is in PbTe and Bi₂Te₃.", "With spin–orbit coupling a gap in r²SCAN+rVV10 is usually too narrow, so it needn't be nearer the real one than the gap without."], "caution": "Some of these results are doubtful; see the notes after them.", "values": {"host_band_gap_eV": 1.43, "stable_charges": [0, -1, -2], "transition_levels": [{"charges": "0/-1", "above_valence_band_eV": 0.01, "below_conduction_band_eV": 1.42, "kind": "shallow acceptor"}, {"charges": "-1/-2", "above_valence_band_eV": 0.03, "below_conduction_band_eV": 1.39, "kind": "shallow acceptor"}], "formation_energy_with_fermi_level_at_valence_band_top_eV": {"0": 1.7, "-1": 1.7, "-2": 1.74}, "formation_energy_with_fermi_level_in_mid_gap_eV": 0.31, "growth_for_these_energies": {"favours_the_defect": "most", "chemical_potentials_from_elements_at_0_K_eV": {"Ca": -1.91}, "in_equilibrium_with": ["elemental Bi", "solid CaO from the Materials Project"]}, "opposite_growth": {"chemical_potentials_from_elements_at_0_K_eV": {"Ca": 0.0}, "in_equilibrium_with": ["elemental Ca"], "adds_to_formation_energy_eV": 1.91}}, "structure": {"cell": {"a": 4.715, "c": 16.432}, "sites": [["Ca", "4c", 0, 0.5, 0], ["Ca", "4e", 0, 0, 0.1632], ["Bi", "4e", 0, 0, 0.3594], ["O", "2a", 0, 0, 0]], "relaxed_in": "r²SCAN+rVV10", "starting_structure": "a calculated one from the Materials Project"}, "ground_state": {"method": "r²SCAN+rVV10", "program": "our DFT code", "energy_above_hull_meV_per_atom": 0, "magnetic_order": "none"}, "notes_on_the_results": {"notes": ["Aligned by the mean electrostatic potential, HSE06's valence-band top lies 0.15 eV below r²SCAN+rVV10's, and its conduction-band bottom 0.16 eV above r²SCAN+rVV10's, whose gap is 1.11 eV with the supercell's settings. These values leave out spin–orbit coupling, which narrows the ground state's gap by 0.52 eV. Unless it is said below, a deep level stays put while those edges move, so its depth changes by that edge's shift.", "The level (0/−1) is shallow: no deeper state of its hole was found by a search that began in PBEsol, and a hydrogen-like model with a calculated band mass of 0.34 free-electron masses binds it by under 0.01 eV. The level (−1/−2) is shallow: no deeper state of its hole was found by a search that began in PBEsol, and a hydrogen-like model with a calculated band mass of 0.34 free-electron masses binds it by roughly 0.032 eV.", "At a charge of −2, its 2 nearest O (at first 2.36 Å away) move about 0.15 Å outwards.", "With the Fermi level at the valence-band top, the formation energy is 3.29 eV at a charge of +2 and 3.96 eV at +1. By these runs those charges are never stable, and in a larger cell the defect may not keep them.", "O₂ is taken as no richer than at 1000 K and 1 bar, and all else is at 0 K. With the Fermi level less than 0.56 eV below the conduction-band bottom its energy is below zero, so it would form until it had pushed the Fermi level back."]}, "run_times": {"this_property": ["Our DFT code, r²SCAN single point, 2 runs (7 atoms): 5 s (75 k-points) and 6 s (243 k-points) on 4 vCPUs (AMD EPYC).", "Our DFT code, r²SCAN single point with band energies, 4 runs (7 atoms): from 5 s (75 k-points, bands at 12 k-points) to 8 s (75 k-points, bands at 39 k-points) on 4 vCPUs (AMD EPYC), summing to 25 s.", "Our DFT code, HSE06 single point with band energies (7 atoms, 147 k-points, bands at 3 k-points): 61 s on 16 vCPUs (AMD EPYC).", "Our DFT code, r²SCAN DFPT Γ-point phonons, permittivity and Born charges with their ground state (7 atoms, 147 k-points, 1,176-point k-mesh for the density and further k-points of its own for the field's response): 82 s on 16 vCPUs (AMD EPYC).", "Our DFT code, r²SCAN DFPT Γ-point phonons with their ground state (7 atoms, 512 k-points): 41 s on 16 vCPUs (AMD EPYC).", "pydefect, finite-size charge corrections, 15 runs: 2 to 3 s each on 4 vCPUs, summing to 32 s.", "Its runs, timed or not, include those on the perfect crystal, and any on an element, but not those behind its hull of competing phases."]}}